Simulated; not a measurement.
{"film": "amorphous In–Mg oxide (In:Mg = 5:1)", "defect": "one H in an oxygen vacancy", "method": "Plane-wave PAW DFT in our DFT code, at the one k-point (¼, ¼, ¼) and at the film's own fixed lattice. r²SCAN found the structures, with the middle of a smooth cutoff at 330 eV in the searches and then at 540 eV. HSE06, DD-PBE0 and HISS are single points at those structures, at 510 eV. DD-PBE0 has 1/ε∞ = 0.254 of exact exchange, by the film's calculated ε∞, and HISS is a double range-separated hybrid. An even number of electrons was relaxed without spin, and then tested for a lower magnetic state in r²SCAN, but in the hybrids only at saddles with a narrow gap. \"HSE06, relaxed\" is no single point, but has each structure converged again in HSE06. At each charge DFT relaxed starting structures about the site, and for a full shell that stayed there a learned potential proposed more. The lowest form at the site was taken, which needn't be the lowest in the cell. Where hops were searched, it then settled, step by step, into any lower minimum that it reaches with its electrons kept, either over less than 0.2 eV or, if that minimum is no hop away, by a way no higher than its lowest hop. Values are for the settled form unless they say otherwise. Only forms with the H on metal were searched, and a hydroxyl beside trapped electrons may lie lower, as one did by 1.1 eV in r²SCAN in a cell of amorphous SnO₂. Further electrons count as the defect's if a metal within 4.2 Å of the H has a good share of them, so their trap may be a new bond beside it. Some starts at −1 moved metals, an O or the H by 1 to 3 Å to make room for one, and how fast such a form arises is unknown. The learned potential followed up only the first round of those starts, and only where that gave a new or lower form. A formation energy has the Fermi level at the conduction edge, counts O from ½O₂ and H from ½H₂ at rest, and has Kumagai and Oba's correction for a charge's images. A level (q/q′) is the Fermi level at which those charges tie. Levels are counted from the same method's conduction edge in the perfect cell, with its atoms at rest, so a negative one is in the gap and a positive one in the band. A hop moves an O or H by over 1.5 Å to another site, or changes what an H is bonded to. It keeps any trapped electrons at every minimum and saddle on its way, and in r²SCAN has a barrier back of at least 0.15 eV. Its barrier is r²SCAN's highest saddle over the start, with no zero-point energy or correction for images. Where it has several, those within 0.1 eV of that one were tested too, and some lower ones, as where its prefactor is large. Its rate adds the waiting time over any of them that lengthens the wait by a quarter or more in some method. An untested one may still be the slowest. A rate is along that one way, and counts no time in any minimum but the start. A hop's end may fall further. A single hop may be undone, so these aren't the activation energies of diffusion. Rates are from harmonic transition-state theory with quantum modes and no thermal expansion, times Skodje and Truhlar's tunnelling factor for a parabolic barrier. A prefactor is one saddle's rate divided by exp(−barrier/kT), so it includes the zero-point energy, which the barrier leaves out. Every method's rate has r²SCAN's prefactor, in which any other mode within 15 cm⁻¹ of zero counts as 15. A site that has no such form, as one that traps nothing, has no value. A hop is a site's lowest of its sort in r²SCAN, even where the defect would sooner ionise. A site has no value where none of that sort was converged, and may have none where its search suggests a lower one, so those that have one needn't be typical. Nor has it one in a method in which the hop is shallow, with a filled level at its start or a counted saddle over the conduction edge or within 0.3 eV of it. Two sites of a cell that give the same values, as where they lead to one form, count once. Each quantity is over the sites that have it in all the methods shown, and a method that lacks over a fifth of its sites isn't shown. Sites are grouped by the metals about the vacant site, the hydroxyl's O or the hydride, and for a level about the O that was taken out.", "film's_making": "The film is modelled by 6 cubic and periodic cells of 145 atoms, with no surface and no hydrogen of their own. They're fully oxidised (In at +3, Mg at +2), so no cation dopes them, and they have no carriers. A learned potential cooled each from a melt, at 30 K/ps from 1,900 to 700 K, at no pressure. Its cations began mixed at random, and cells so small can't show whether they would separate. 2 more of this film's cells were dropped for beginning to crystallise. r²SCAN relaxed the cells to zero pressure, though a cube keeps a shear stress, mostly of 1 to 2 GPa, and aged them: it put a vacancy (neutral, and +2) or a proton at each O, or a hydride beside each metal atom, relaxed, undid that and relaxed again, and kept forms that were over 0.04 eV lower with no O–O or metal–metal bond. A wider search can still find lower ones. A sputtered or ALD film isn't made so, and its structure may differ.", "known_errors": {"levels": "A random sample of defects was repeated, across some tens of amorphous oxides of In or Sn with various other cations. At the same structures, 34 r²SCAN levels differed in VASP by 0.03 eV, and 70 formation energies by 0.05 (root mean squares; 2 and 4% of the gap). From each method's conduction edge, 136 levels lay on average 0.53 eV higher in r²SCAN than in the RPA with G₀W₀'s edge, and 0.38 higher in HSE06 (20 and 14% of G₀W₀'s gap). DD-PBE0's and HISS's differed from the RPA's by 2 and 4% of it (root mean squares), though their gaps are 19 and 23% wider. None of those was a one-electron level, or that of a hydroxyl's own search. The following tests are of the same methods in amorphous In–Ga–Zn oxides, and not in this film. At 34 sites r²SCAN's search was repeated with twice the effort and another seed. Of their 60 forms, 49 kept their energy within 0.05 eV. Seven came out lower, by up to 0.4 eV (about 30% of r²SCAN's gap), and four higher, by up to 0.75. Forms in five compositions were relaxed again in cells eight times as large, in r²SCAN at the lower cutoff and with no new search. Some bare vacancies then gave their electrons to the band, and fell by 0.4 to 1.5 eV (30% of r²SCAN's gap or more), so the small cell can hold forms that a film wouldn't. They were all three neutral ones whose filled level lay within 0.3 eV of the conduction edge, three of 13 from there to 0.7, and seven of nine at +1 within 0.6, but none of 13 deeper forms. With electrons kept at the defect, 39 levels moved by 0.05 eV (root mean square; 4% of that gap), and 81 formation energies by 0.06, but 20 others, in which more than five atoms move over 0.5 Å, by 0.18 (15%). Those tests were made before starts that rearrange the film were added at −1. With about twice the starts, that form's energy then stayed within 0.05 eV at 11 of 16 sites, fell at two, by up to 0.7 eV (about half of r²SCAN's gap), and rose at three, by up to 0.5. In cells eight times as large, 20 forms with two electrons trapped beside one H were relaxed again too. Five of the nine whose filled level lay over r²SCAN's conduction edge or within 0.3 eV of it gave them to the band, but none of 11 deeper ones. With their electrons kept, their levels moved by 0.05 eV (root mean square; 3% of r²SCAN's gap).", "hops": "A random sample of defects was repeated, across some tens of amorphous oxides of In or Sn with various other cations. At the same structures, 55 r²SCAN barriers differed in VASP by 0.04 eV (root mean square; 5% of their mean). Against the RPA at the same structures, 227 barriers differed by 14% of their mean in r²SCAN, 8% in HSE06, 7% in DD-PBE0 and 18% in HISS (root mean squares). On average r²SCAN's were 7% lower, and HISS's 7% higher. The following tests are of the same methods in amorphous In–Ga–Zn oxides, and not in this film. At 34 sites r²SCAN's search was repeated with twice the effort and another seed. Of their 50 lowest barriers, 37 stayed within 0.05 eV. The rest moved by a median of 24%, and three several-fold, mostly as the defect began in another form. At the full cutoff and with opposite finite differences, 12 hops' r²SCAN prefactors moved by 0.08 of a decade (root mean square; 20%), but the harmonic approximation itself wasn't tested. Converged again in cells eight times as large, in r²SCAN at the lower cutoff, 61 barriers moved by 0.10 eV (root mean square; 12% of their mean), and most where the defect rearranges the film widely. Nine more had saddles whose filled level lay over r²SCAN's conduction edge or within 0.3 eV of it, and at least four of those ionised. Even with their electrons kept at the defect, the nine fell by 25% on average (17% in HSE06 at those structures), and two by over 75%."}, "lab_check": {"levels": "Nothing that this method gives for defects in this film has been checked against measurements. Against six measured amorphous oxides with Sn or Mg, HSE06's gaps were on average 31% too narrow, and HISS's and DD-PBE0's 12 and 15% off (root mean squares). What follows is of the same method in oxides of In, Ga and Zn alone. We found no measured thermodynamic level or formation energy of this defect in an amorphous film, so those and their trends with composition are unchecked. In crystalline ZnO, r²SCAN makes H on an O site a shallow donor, as is observed. Five of hydrogen's harmonic wavenumbers in crystalline ZnO and In₂O₃ were 5.3% from measured ones in r²SCAN (root mean square, with the stretches' anharmonicity taken out), which just misses our bar of 5%. This defect's two were 8% low and 5% high. HSE06's gap of amorphous InGaZnO₄ is 21% under measured ones, and DD-PBE0's and HISS's are 8 to 9% over.", "hops": "Nothing that this method gives for defects in this film has been checked against measurements. Against six measured amorphous oxides with Sn or Mg, HSE06's gaps were on average 31% too narrow, and HISS's and DD-PBE0's 12 and 15% off (root mean squares). What follows is of the same method in oxides of In, Ga and Zn alone. We found no measured barrier or rate that is known to be this defect's, so these values are unchecked. Models of films' anneals and transistors' drift that were built on like calculations have missed their tests against measurements."}, "density_g/cm³": 6.47, "sites": "12 in 6 cells, each chosen at random, apart from its cell's others", "mean_gap_eV": {"r²SCAN": 1.23, "HSE06": 2.15, "DD-PBE0": 2.87, "HISS": 3.05, "HSE06, relaxed": 2.2}, "sites_that_trap_no_further_electrons_in_r²SCAN,_which_alone_searched_them": 0, "other_sites_by_their_stable_charge_at_the_conduction_edge,_before_any_hop": {"r²SCAN": {"+1": 12}, "HSE06": {"+1": 12}, "DD-PBE0": {"+1": 12}, "HISS": {"+1": 12}, "HSE06, relaxed": {"+1": 12}}, "sites_whose_lowest_way_out_found_in_r²SCAN_is_to_ionise,_by_charge": {"+1": 3}, "the level (+1/−1) from the conduction edge, in eV": {"sites": 12, "mean": {"r²SCAN": 1.17, "HSE06": 1.02, "DD-PBE0": 0.71, "HISS": 0.73, "HSE06, relaxed": 0.98}, "standard_deviation": {"r²SCAN": 0.36, "HSE06": 0.35, "DD-PBE0": 0.35, "HISS": 0.36, "HSE06, relaxed": 0.35}, "least": {"r²SCAN": 0.59, "HSE06": 0.48, "DD-PBE0": 0.16, "HISS": 0.18, "HSE06, relaxed": 0.43}, "most": {"r²SCAN": 1.98, "HSE06": 1.83, "DD-PBE0": 1.52, "HISS": 1.56, "HSE06, relaxed": 1.8}, "note": "At 8 of those 12 sites it rests on a form that is shallow in r²SCAN, with a filled level over the conduction edge or within 0.3 eV of it, and half or more of such forms ionised in a larger cell of an In–Ga–Zn oxide."}, "the level (+1/−1) from the conduction edge once each charge has made the most downhill of its lowest few hops, if any, in eV": {"sites": 11, "mean": {"r²SCAN": 1.16, "HSE06": 1.04, "DD-PBE0": 0.72, "HISS": 0.71, "HSE06, relaxed": 1.0}, "standard_deviation": {"r²SCAN": 0.26, "HSE06": 0.25, "DD-PBE0": 0.26, "HISS": 0.28, "HSE06, relaxed": 0.25}, "least": {"r²SCAN": 0.66, "HSE06": 0.56, "DD-PBE0": 0.23, "HISS": 0.14, "HSE06, relaxed": 0.51}, "most": {"r²SCAN": 1.7, "HSE06": 1.51, "DD-PBE0": 1.2, "HISS": 1.17, "HSE06, relaxed": 1.45}, "note": "At 7 of those 11 sites it rests on a form that is shallow in r²SCAN, with a filled level over the conduction edge or within 0.3 eV of it, and half or more of such forms ionised in a larger cell of an In–Ga–Zn oxide."}, "the formation energy at charge +1, in eV": {"sites": 12, "mean": {"r²SCAN": 2.77, "HSE06": 2.69, "DD-PBE0": 3.01, "HISS": 3.29, "HSE06, relaxed": 2.71}, "standard_deviation": {"r²SCAN": 0.31, "HSE06": 0.33, "DD-PBE0": 0.33, "HISS": 0.35, "HSE06, relaxed": 0.34}, "least": {"r²SCAN": 2.25, "HSE06": 2.18, "DD-PBE0": 2.5, "HISS": 2.69, "HSE06, relaxed": 2.14}, "most": {"r²SCAN": 3.26, "HSE06": 3.16, "DD-PBE0": 3.48, "HISS": 3.78, "HSE06, relaxed": 3.19}}, "the formation energy at charge −1, in eV": {"sites": 12, "mean": {"r²SCAN": 5.12, "HSE06": 4.73, "DD-PBE0": 4.43, "HISS": 4.75, "HSE06, relaxed": 4.67}, "standard_deviation": {"r²SCAN": 0.64, "HSE06": 0.62, "DD-PBE0": 0.62, "HISS": 0.62, "HSE06, relaxed": 0.62}, "least": {"r²SCAN": 3.98, "HSE06": 3.66, "DD-PBE0": 3.36, "HISS": 3.67, "HSE06, relaxed": 3.59}, "most": {"r²SCAN": 6.52, "HSE06": 6.17, "DD-PBE0": 5.88, "HISS": 6.26, "HSE06, relaxed": 6.11}, "note": "At 8 of those 12 sites it rests on a form that is shallow in r²SCAN, with a filled level over the conduction edge or within 0.3 eV of it, and half or more of such forms ionised in a larger cell of an In–Ga–Zn oxide."}, "the trapped electrons' Kohn–Sham level, where it's the highest filled one, at charge −1, from the conduction edge, in eV": {"sites": 12, "mean": {"r²SCAN": -0.14, "HSE06": -0.65, "DD-PBE0": -1.33, "HISS": -1.16, "HSE06, relaxed": -0.75}, "standard_deviation": {"r²SCAN": 0.29, "HSE06": 0.35, "DD-PBE0": 0.36, "HISS": 0.41, "HSE06, relaxed": 0.32}, "least": {"r²SCAN": -0.59, "HSE06": -1.17, "DD-PBE0": -1.86, "HISS": -1.77, "HSE06, relaxed": -1.23}, "most": {"r²SCAN": 0.22, "HSE06": -0.19, "DD-PBE0": -0.85, "HISS": -0.58, "HSE06, relaxed": -0.29}, "note": "It leaves out any site whose level is buried in the valence band in one of these methods, and so may be too shallow. At 8 of those 12 sites it rests on a form that is shallow in r²SCAN, with a filled level over the conduction edge or within 0.3 eV of it, and half or more of such forms ionised in a larger cell of an In–Ga–Zn oxide."}, "the energy of filling the same site's vacancy from H₂, from charge 0 to +1, for each H and with electrons at the conduction edge, in eV": {"sites": 8, "mean": {"r²SCAN": -0.76, "HSE06": -0.61, "DD-PBE0": -0.32, "HISS": -0.53, "HSE06, relaxed": -0.56}, "standard_deviation": {"r²SCAN": 0.26, "HSE06": 0.24, "DD-PBE0": 0.24, "HISS": 0.24, "HSE06, relaxed": 0.22}, "least": {"r²SCAN": -1.15, "HSE06": -0.99, "DD-PBE0": -0.71, "HISS": -0.9, "HSE06, relaxed": -0.92}, "most": {"r²SCAN": -0.43, "HSE06": -0.35, "DD-PBE0": -0.05, "HISS": -0.29, "HSE06, relaxed": -0.32}}, "the energy of filling the same site's vacancy from H₂, from charge +2 to +1, for each H and with electrons at the conduction edge, in eV": {"sites": 10, "mean": {"r²SCAN": 0.08, "HSE06": 0.02, "DD-PBE0": -0.3, "HISS": -0.38, "HSE06, relaxed": -0.01}, "standard_deviation": {"r²SCAN": 0.42, "HSE06": 0.47, "DD-PBE0": 0.47, "HISS": 0.55, "HSE06, relaxed": 0.46}, "least": {"r²SCAN": -0.47, "HSE06": -0.58, "DD-PBE0": -0.91, "HISS": -1.04, "HSE06, relaxed": -0.57}, "most": {"r²SCAN": 0.8, "HSE06": 0.75, "DD-PBE0": 0.42, "HISS": 0.39, "HSE06, relaxed": 0.76}}, "the barrier of the lowest hop found at charge +1 (from H on metal to a hydroxyl), in eV": {"sites": 7, "mean": {"r²SCAN": 1.1, "HSE06": 1.12, "DD-PBE0": 1.14, "HISS": 1.34, "HSE06, relaxed": 1.12}, "standard_deviation": {"r²SCAN": 0.16, "HSE06": 0.12, "DD-PBE0": 0.12, "HISS": 0.14, "HSE06, relaxed": 0.13}, "least": {"r²SCAN": 0.91, "HSE06": 0.97, "DD-PBE0": 0.99, "HISS": 1.16, "HSE06, relaxed": 0.93}, "most": {"r²SCAN": 1.31, "HSE06": 1.35, "DD-PBE0": 1.36, "HISS": 1.59, "HSE06, relaxed": 1.35}}, "log10 of the rate per second of the lowest hop found at charge +1 (from H on metal to a hydroxyl), at 100 °C": {"sites": 7, "mean": {"r²SCAN": -0.6, "HSE06": -0.8, "DD-PBE0": -1.1, "HISS": -3.7, "HSE06, relaxed": -0.8}, "standard_deviation": {"r²SCAN": 2.9, "HSE06": 2.2, "DD-PBE0": 2.2, "HISS": 1.9, "HSE06, relaxed": 2.3}}, "log10 of the rate per second of the lowest hop found at charge +1 (from H on metal to a hydroxyl), at 250 °C": {"sites": 7, "mean": {"r²SCAN": 3.3, "HSE06": 3.1, "DD-PBE0": 2.9, "HISS": 1.0, "HSE06, relaxed": 3.2}, "standard_deviation": {"r²SCAN": 2.2, "HSE06": 1.7, "DD-PBE0": 1.7, "HISS": 1.5, "HSE06, relaxed": 1.8}}, "log10 of the rate per second of the lowest hop found at charge +1 (from H on metal to a hydroxyl), at 400 °C": {"sites": 7, "mean": {"r²SCAN": 5.5, "HSE06": 5.4, "DD-PBE0": 5.2, "HISS": 3.8, "HSE06, relaxed": 5.4}, "standard_deviation": {"r²SCAN": 1.9, "HSE06": 1.4, "DD-PBE0": 1.4, "HISS": 1.2, "HSE06, relaxed": 1.5}}, "the barrier of the lowest hop found at charge +1 (H moves among the metals), in eV": {"sites": 7, "mean": {"r²SCAN": 1.23, "HSE06": 1.22, "DD-PBE0": 1.22, "HISS": 1.27, "HSE06, relaxed": 1.22}, "standard_deviation": {"r²SCAN": 0.59, "HSE06": 0.53, "DD-PBE0": 0.54, "HISS": 0.54, "HSE06, relaxed": 0.54}, "least": {"r²SCAN": 0.4, "HSE06": 0.41, "DD-PBE0": 0.41, "HISS": 0.42, "HSE06, relaxed": 0.41}, "most": {"r²SCAN": 1.9, "HSE06": 1.8, "DD-PBE0": 1.81, "HISS": 1.86, "HSE06, relaxed": 1.81}, "note": "In r²SCAN the defect would probably ionise first at 3 of them."}, "log10 of the rate per second of the lowest hop found at charge +1 (H moves among the metals), at 100 °C": {"sites": 7, "mean": {"r²SCAN": -4.1, "HSE06": -3.8, "DD-PBE0": -3.9, "HISS": -4.6, "HSE06, relaxed": -3.9}, "standard_deviation": {"r²SCAN": 7.9, "HSE06": 7.2, "DD-PBE0": 7.2, "HISS": 7.1, "HSE06, relaxed": 7.2}}, "log10 of the rate per second of the lowest hop found at charge +1 (H moves among the metals), at 250 °C": {"sites": 7, "mean": {"r²SCAN": 0.8, "HSE06": 0.9, "DD-PBE0": 0.9, "HISS": 0.4, "HSE06, relaxed": 0.9}, "standard_deviation": {"r²SCAN": 5.6, "HSE06": 5.0, "DD-PBE0": 5.1, "HISS": 5.0, "HSE06, relaxed": 5.1}}, "log10 of the rate per second of the lowest hop found at charge +1 (H moves among the metals), at 400 °C": {"sites": 7, "mean": {"r²SCAN": 3.4, "HSE06": 3.6, "DD-PBE0": 3.5, "HISS": 3.1, "HSE06, relaxed": 3.5}, "standard_deviation": {"r²SCAN": 4.3, "HSE06": 3.9, "DD-PBE0": 3.9, "HISS": 3.8, "HSE06, relaxed": 3.9}}}